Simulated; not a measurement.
{"formula": "DyCl3", "space_group": "Cmcm", "property": "band gap under pressure", "method": {"name": "r²SCAN+rVV10, from cells of slightly less and more volume with the shape and atoms relaxed, at 0 K", "program": "our DFT code", "known_error": "In our tests of r²SCAN on nine mostly stiff crystals without moments, the gap's dE/d ln V was on average 1.0 eV from the measured one and its dE/dP 7 meV per GPa, though a soft crystal's error per GPa can be many times that; none of those tests used our PAW files with 4f in the core."}, "notes": ["Its molecules, chains or layers are only weakly bound to one another, so the modulus, and any slope per GPa, is rough.", "With 4f held in the core, the band edges are those of the other electrons, and the real crystal may have a 4f level between them.", "The remaining notes are on the crystal's structure and ground state.", "Dy is calculated as trivalent, with its 4f electrons held in the core, so their moment and levels are left out. Its PAW file is pslibrary's, regenerated with an added f projector that was set by agreement with VASP.", "The gap in r²SCAN+rVV10 is usually too narrow, but the 4f levels that are left out, above all Pr's and Tb's, can really lie inside a wide gap, and make the real one narrower still."], "values": {"gap_slope_with_pressure_meV_per_GPa": -118, "gap_slope_with_log_volume_eV": 2.98, "least_direct_gap_slope_with_log_volume_eV": 1.97, "hydrostatic_bulk_modulus_GPa": 25.3}, "structure": {"cell": {"a": 3.781, "b": 11.759, "c": 8.444}, "sites": [["Dy", "4c", 0, 0.2427, 0.25], ["Cl", "4c", 0, 0.5848, 0.25], ["Cl", "8f", 0, 0.1477, 0.5664]], "relaxed_in": "r²SCAN+rVV10", "starting_structure": "a measured one from the Crystallography Open Database"}, "ground_state": {"method": "r²SCAN+rVV10", "program": "our DFT code", "energy_above_hull_meV_per_atom": 0, "band_gap_eV": 3.97, "magnetic_order_without_4f_moments": "none"}, "notes_on_the_results": {"notes": ["With 2% less and more volume (steps of 0.02 in ln V), and the shape and atoms relaxed, the pressure changes by +0.56 and −0.45 GPa, which is a bulk modulus of 25.3 GPa. Each 1% of volume changes a by 0.05%, b by 0.78% and c by 0.17%.", "The r²SCAN+rVV10 gap changes by −60 meV when squeezed and by +59 meV when stretched, so dE/d ln V is 2.98 eV and dE/dP is −118.1 meV per GPa.", "The least direct gap changes by −39 meV when squeezed and by +40 meV when stretched, so its dE/d ln V is 1.97 eV and its dE/dP is −78.1 meV per GPa."]}, "run_times": {"this_property": ["Our DFT code, r²SCAN+rVV10 relaxation in a fixed cell, 6 runs (8 atoms, 240 k-points): from 7 s (2 steps) to 14 s (4 steps) on 16 vCPUs (AMD EPYC), summing to 67 s.", "Our DFT code, r²SCAN+rVV10 single point with band energies, 3 runs (8 atoms, 48 k-points, bands at 28 k-points): 8 s each on 4 vCPUs (AMD EPYC), summing to 24 s.", "Together these used 19 vCPU-minutes."]}}